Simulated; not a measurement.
{"formula": "CdGeAs2", "space_group": "I-42d", "property": "the electronic and static permittivities, Born charges and optical vibrations at Γ", "method": {"name": "the dielectric response, starting from the crystal as relaxed in r²SCAN+D4", "program": "our DFT code", "as_run": ["Our DFT code calculated the response to a field by perturbation theory in r²SCAN, and the vibrations at Γ from displacements in r²SCAN+D4, for the relaxed crystal."], "in_general": "Perturbation theory gives the electronic permittivity and, except in most magnets, the Born charges. Where it can't take the ground state's functional, another stands in. Harmonic vibrations give the ions' part. Against measurements, r²SCAN's electronic permittivity was typically 5% off (HSE06's 2%), at worst 31% high or 66% low, and the top frequency 3%. Across 120 crystals, r²SCAN's static permittivity was typically 4% off below 20, and 21% above. Our DFT code gives the electrons' response and force constants. A repeat uses VASP. Our own scripts take slopes where runs give only forces or Berry phases, impose symmetry and sum rules, find the modes, and apply Gonze and Lee's formulas.", "caveats": ["In our tests r²SCAN's ε∞ was 7% above measurement in GaAs, but 29% in Cu₂O, whose band edge has d states."]}, "notes": ["Our DFT code calculated the response to a field by perturbation theory in r²SCAN, and the vibrations at Γ from displacements in r²SCAN+D4, for the relaxed crystal."], "caution": "Some of these results are doubtful; see the notes after them.", "structure": {"cell": {"a": 5.959, "c": 11.252}, "sites": [["Cd", "4a", 0, 0, 0], ["Ge", "4b", 0, 0, 0.5], ["As", "8d", 0.2786, 0.25, 0.125]], "relaxed_in": "r²SCAN+D4", "starting_structure": "a calculated one from the Materials Project"}, "values": {"electronic_permittivity": null, "static_permittivity": null, "refractive_index": null, "birefringence": null, "lowest_optical_vibration_at_Γ_in_cm⁻¹": null, "highest_vibration_at_Γ_without_the_longitudinal_shift_in_cm⁻¹": null, "highest_vibration_at_Γ_with_the_longitudinal_shift_in_cm⁻¹": null}, "notes_on_the_results": {"notes": ["This tool's values are printed only as calculated, and are too unsure to count as results. In r²SCAN+D4 the least direct gap is only 0.17 eV, which is under the limit that we set for relying on the response to a field. The response to a field didn't converge with the k-points. Our DFT code puts the error of ε∞ at 23.", "Electronic permittivity ε∞, with the ions held: 14.13 in the plane of a and b and 15.67 along c, with a mean of 14.64. Well below the gap and above the vibrations, the mean gives a refractive index of 3.827, and the birefringence is 0.199, with the higher index for a field along c. In r²SCAN, whose gaps are usually too narrow, the least direct gap is only 0.17 eV, so the index and the figures that follow from it may be too large. In our tests r²SCAN's ε∞ was 7% above measurement in GaAs, but 29% in Cu₂O, whose band edge has d states.", "Born charges in e, as means over directions: Cd +2.19 (principal values +1.89, +2.33 and +2.33), Ge +2.00, As −2.10.", "Static permittivity, with the ions free and the cell held: 16.6 in the plane of a and b and 17.7 along c, with a mean of 16.9. Of the 2.30 that the ions add to the mean, 0.68 comes from the vibration at 266 cm⁻¹ (kinetic energy 54% Ge and 46% As), 0.40 from that at 202 cm⁻¹ (73% As and 23% Cd) and 0.39 from that at 157 cm⁻¹ (48% Cd, 30% Ge and 22% As). The lowest vibration that adds 0.1 or more is at 94 cm⁻¹ (39% As, 38% Ge and 23% Cd), and adds 0.14. The polar vibrations' mean frequency, weighted by what each adds and taken over inverse squares, is 172 cm⁻¹. That leaves out those under 70 cm⁻¹, which together add only 0.05.", "Optical vibrations at Γ, without the longitudinal shift, in cm⁻¹: 46* (×2), 70*, 73, 94* (×2), 157* (×2), 185, 191, 193, 198* (×2), 202*, 206, 253, 253* (×2), 265*, 266* (×2). Those marked * are infrared-active. The lowest one's kinetic energy is 62% Cd and 33% As, and the highest one's 54% Ge and 46% As. With the field that a long polar wave brings, the highest frequency in any direction is 277 cm⁻¹."], "on_the_method": {"caveats": ["This tool's values are printed only as calculated, and are too unsure to count as results.", "In r²SCAN, whose gaps are usually too narrow, the least direct gap is only 0.17 eV, so the index and the figures that follow from it may be too large."]}}, "run_times": {"this_calculation": ["Our DFT code, r²SCAN+D4 finite-difference Γ-point phonons with their ground state (8 atoms, 200 k-points): 1.7 min on 16 vCPUs (Intel Xeon).", "Our DFT code, r²SCAN DFPT permittivity and Born charges with their ground state (8 atoms, 200 k-points, 800-point k-mesh for the field's response in a reduced basis): 2.8 min on 16 vCPUs (AMD EPYC).", "Our DFT code, r²SCAN DFPT permittivity and Born charges with their ground state (8 atoms, 800 k-points, 1,920-point k-mesh for the field's response in a reduced basis): 7.8 min on 32 vCPUs (AMD EPYC).", "Together these used 5.4 vCPU-hours."]}}